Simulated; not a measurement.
{"formula": "Y(CO3)2", "space_group": "I-42d", "property": "plasma frequency and Fermi velocity", "method": {"name": "r²SCAN", "program": "The DFT code and BoltzTraP2 26.3.1", "known_error": "In our tests on 28 metals, its plasma frequencies missed the measured ones by 13% in the median and were mostly too high, most of all in the magnets Fe and FeSn, at 1.7 and 2.6 times the measured."}, "notes": ["BoltzTraP2 interpolated the bands from 244 irreducible k-points. The sums over the Fermi surface are at 300 K, without spin–orbit coupling. The plasma frequency is Drude's, unscreened. All electrons are taken to have one mean free path λ, which isn't calculated. Correlations that make electrons heavier are left out.", "These are the figures of the magnetic order that is given, and can change much with that order.", "The remaining notes are on the crystal's structure and ground state.", "Without a U, r²SCAN can turn an insulating oxide or halide with moments into a metal.", "r²SCAN can give a metal moments that are too large, or that the real one lacks, and can choose the wrong order."], "caution": "The crystal's structure or ground state is in some doubt; see the notes after the results.", "values": {"plasma_frequency_eV": 0.51, "rms_fermi_velocity_1e5_m_per_s": 0.44, "resistivity_times_mean_free_path_1e-16_ohm_m2": 92.3, "lowest_plasma_frequency_eV": 0.39, "highest_plasma_frequency_eV": 0.7, "resistivity_times_mean_free_path_along_best_axis_1e-16_ohm_m2": 53.8, "resistivity_times_mean_free_path_along_worst_axis_1e-16_ohm_m2": 144, "spin_polarisation_of_current_percent": -100}, "structure": {"cell": {"a": 7.811, "c": 6.809}, "sites": [["Y", "4a", 0, 0, 0], ["C", "8d", 0.3127, 0.25, 0.125], ["O", "8d", 0.1482, 0.25, 0.125], ["O", "16e", 0.1058, 0.1436, 0.7291]], "relaxed_in": "r²SCAN", "starting_structure": "a calculated one from the Alexandria database"}, "ground_state": {"method": "r²SCAN", "program": "dft", "energy_above_hull_meV_per_atom": 128, "magnetic_order": "ferromagnetic", "kind_of_order_is_decided_in_this_method": false}, "notes_on_the_results": {"notes": ["The plasma frequency is 0.39 eV in the ab plane and 0.70 along c, with a root mean square of 0.51.", "The resistivity times λ is 144 × 10⁻¹⁶ Ω m² in the ab plane and 53.8 along c, with a harmonic mean of 92.3.", "The mean plasma frequency is 0.00 eV for the majority spin and 0.51 eV for the minority spin, which add in squares. In these sums the two spins have 0.00 and 0.59 states per eV and atom. With one relaxation time, the current's spin polarisation is 100%, in favour of the minority spin.", "The remaining notes are on the crystal's structure and ground state.", "The magnetic order is undecided, since a rougher run with opposed spins, which are slight within the atomic spheres, ended near or below parallel spins and wasn't followed up."]}, "run_times": {"this_property": ["r²SCAN single point with band energies, 5 runs (18 atoms, 8×8×8 k-mesh, spin-polarised): from 19 s (bands at 40 k-points) to 58 s (bands at 320 k-points) on 16 vCPUs (AMD EPYC), summing to 3.2 min.", "BoltzTraP2, band interpolation and Boltzmann transport, 3 runs (18 atoms, 4 bands): from 3 s (102 irreducible k-points) to 5 s (244 irreducible k-points) on 4 vCPUs (AMD EPYC), summing to 12 s.", "Together these used 52 vCPU-minutes."]}}